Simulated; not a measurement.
{"material": "amorphous Nb₂O₅", "defect": "Zr in place of Nb", "method": "These results are calculated by density functional theory, in the hybrid HSE06 unless a key names another functional. The film is modelled by 6 periodic cells, with no surface, which were chosen from 8 for a low energy and a wide gap. First the learned potential PET-MAD-S 1.6 quenched them from the melt at about 60 K/ps, with springs to keep hot anions from pairing. r²SCAN then aged each by keeping whichever of over 100 local disturbances lowered it, and r²SCAN+rVV10 relaxed it to zero stress. Plain r²SCAN then relaxed its atoms once more. Each site is a random Nb atom of a cell. The film only relaxes about the defect, and isn't melted or annealed with it, so an impurity that was there during growth may be bonded otherwise. Our plane-wave PAW DFT code relaxed each charge at fixed volume and spin, first in r²SCAN (500 eV) from distorted starts and from the neighbouring charges' structures, and then in HSE06 (450 eV) from the best of those, at Γ. Spin–orbit coupling and zero-point motion are left out. Charged cells have Kumagai and Oba's correction, and vertical levels that of Gake et al., both in our own code, with the film's dielectric constants from perturbation theory in r²SCAN, at Γ in one to three of its cells.", "known_error": "In our tests, mostly on vacancies, H and main-group guests in oxides and nitrides, a site's thermodynamic level in HSE06 moved by 0.05 eV in VASP at the same structures (root mean square), by 0.2 in a cell four times as large, and by 0.2 with 60% more starts, which moved a mean of six sites by 0.1. Most hardly moved, and a few by 1 eV or more. Those starts moved HSE06's vertical levels by 0.4 eV, and formation energies in both HSE06 and r²SCAN by 0.2, apart from two sites in Si₃N₄. Where we compared them, HSE06's gaps of such cells lay from about 1.5 eV under measured ones (SiO₂ and AlN) to about 1 over (Nb₂O₅), so whether a level near an edge is in a real film's gap isn't settled.", "check_against_measurements": "In HSE06, eleven vertical levels in amorphous oxides were 0.9 eV from measured absorption, photoemission and detrapping energies (root mean square), which misses our bar of 0.6, though an absorption also has the attraction that these leave out. The error in a change was 1.2 eV, against 2.1 for predicting none. HSE06's thermodynamic levels in two silicate glasses failed against redox potentials in melts: under 80% of pairs were in order, and changes were worse than predicting none. A melt compensates each charge and these cells don't, and the errors follow the defect's charge, by about 1 eV for each unit.", "warnings": ["Some of these results are doubtful; see the notes after them."], "definitions": "A level is the Fermi level at which two relaxed charges are equal in energy, whatever barrier lies between them. A vertical level keeps the atoms of its first charge, and has no attraction between electron and hole. Each method's edges are its own highest filled and lowest empty levels of the same cell with nothing added. They can be tail states, and they and the film's own traps can lie on the miscoordinated atoms that a fast quench leaves. U is the level at which a charge gains an electron less that at which it loses one. It is given only at sites where every carrier is on or beside the defect, and the spin on the Zr changes in both steps with no bond between anions made or broken, so its mean needn't be the difference of the mean levels. A carrier counts as spread if under about half of it lies in a sphere of 15 atoms' volume. So small a cell can't hold a shallow, hydrogen-like state. A state with no unpaired electron is spin-restricted. Each method has its own state of each charge, which is the lowest that it found, except that one with a spread carrier has to be 0.7 eV lower to count, and one with a carrier trapped elsewhere 0.5 eV. Charges that weren't tried can be lower, as the film itself can trap further carriers. A bond is any contact within 0.45 Å of the covalent radii's sum that no third atom bridges at over 80°. Formation energies have the Fermi level at the method's own valence edge, and exchange atoms with ω-Zr and bcc Nb. They leave out what the glass itself gained, where undoing the defect shows a gain. If the Zr held all the change, its formal valence would be the charge plus 5. An atom's spin or share is that in its Voronoi cell.", "charges_tried": ["0", "−1", "−2"], "site": "4 of 6", "place_angstrom": [5.87, 4.78, 1.79], "bonds_of_the_Nb_that_was_there_in_r2scan": "O at 1.76, O at 1.94, O at 1.95, O at 1.95, O at 2.17 Å", "the_host_cells_atoms_by_number_of_bonds_in_r2scan": {"Nb": {"5": 10, "6": 20}, "O": {"2": 56, "3": 18, "4": 1}}, "structure_before_relaxing_made_from_the_r2scan_host": {"lattice_angstrom": [[11.146, -0.055, -0.08], [-0.055, 11.798, -0.099], [-0.082, -0.099, 11.873]], "positions_angstrom": {"Nb1": [10.47, 2.58, 9.52], "Nb2": [3.68, 3.13, -0.03], "Nb3": [6.65, 0.6, 6.44], "Nb4": [0.26, 9.41, 7.47], "Nb5": [9.34, 5.57, 2.59], "Nb6": [10.39, 7.79, 9.98], "Nb7": [5.37, 7.51, 9.48], "Nb8": [9.34, 8.76, 0.7], "Nb9": [3.93, 10.33, 2.14], "Nb10": [6.55, 10.57, 11.23], "Nb11": [3.1, 10.38, 9.17], "Nb12": [10.72, 11.57, 2.55], "Nb13": [5.12, 1.11, 9.78], "Nb14": [1.64, 2.27, 4.47], "Nb15": [2.14, 8.48, 4.59], "Nb16": [8.11, 5.39, 8.42], "Nb17": [1.86, 1.75, 8.07], "Nb18": [5.63, 8.73, 5.91], "Nb19": [1.47, 5.82, 3.43], "Nb20": [4.78, 4.15, 8.22], "Nb21": [3.64, 6.84, 0.79], "Nb22": [1.7, 0.52, 11.79], "Nb23": [6.46, 5.13, 5.18], "Nb24": [0.69, 5.01, 11.75], "Nb25": [6.64, 7.96, 3.22], "Nb26": [9.17, 11.28, 8.78], "Nb27": [8.69, 2.43, 3.81], "Nb28": [9.97, 0.53, 5.99], "Nb29": [5.19, 1.92, 3.35], "O30": [2.79, 11.34, 1.15], "O31": [0.78, 3.27, 8.57], "O32": [10.88, 1.05, 7.68], "O33": [3.73, 1.15, 11.25], "O34": [7.71, 8.61, 1.93], "O35": [5.5, 10.5, 0.78], "O36": [5.22, 9.15, 3.36], "O37": [7.05, 2.05, 2.93], "O38": [9.3, 6.78, 8.54], "O39": [10.98, 8.51, 11.62], "O40": [3.54, 8.6, 1.35], "O41": [7.61, 10.67, 9.28], "O42": [3.34, 0.56, 8.66], "O43": [4.88, 2.85, 1.57], "O44": [8.71, 8.02, 10.79], "O45": [10.67, 11.26, 4.52], "O46": [3.74, 8.68, 8.97], "O47": [4.46, 7.05, 11.06], "O48": [5.46, 6.65, 2.04], "O49": [0.68, 8.82, 5.71], "O50": [0.25, 0.19, 0.81], "O51": [9.5, 3.63, 2.65], "O52": [5.95, 8.1, 7.56], "O53": [1.2, 4.05, 4.24], "O54": [2.27, 4.12, 11.06], "O55": [5.87, 1.33, 8.02], "O56": [7.53, 4.72, 1.22], "O57": [9.52, 0.96, 10.0], "O58": [4.6, 4.92, 0.31], "O59": [10.79, 3.33, 11.17], "O60": [5.64, 4.2, 3.63], "O61": [5.65, 6.83, 4.95], "O62": [2.4, 6.55, 4.9], "O63": [10.42, 2.09, 4.99], "O64": [6.57, 4.01, 8.55], "O65": [7.74, 6.12, 3.52], "O66": [3.76, 8.74, 5.72], "O67": [7.66, 5.62, 6.64], "O68": [9.22, 3.83, 8.86], "O69": [1.75, 1.43, 6.16], "O70": [8.4, 0.6, 7.42], "O71": [2.17, 2.29, 0.83], "O72": [9.35, 0.8, 2.59], "O73": [4.86, 10.95, 9.82], "O74": [3.19, 3.01, 7.8], "O75": [5.92, 10.69, 6.22], "O76": [4.64, 3.03, 10.05], "O77": [1.69, 10.52, 7.75], "O78": [6.51, 0.75, 10.94], "O79": [1.98, 6.66, 0.03], "O80": [2.07, 10.57, 10.63], "O81": [9.48, 6.91, 1.29], "O82": [2.92, 5.59, 2.27], "O83": [1.12, 1.07, 3.18], "O84": [2.67, 10.02, 3.59], "O85": [4.35, 5.82, 8.65], "O86": [4.84, 0.18, 3.02], "O87": [6.87, 6.36, 9.53], "O88": [1.31, 7.75, 3.05], "O89": [8.31, 10.37, 0.1], "O90": [0.3, 5.17, 1.65], "O91": [8.21, 0.77, 5.09], "O92": [1.15, 1.26, 10.05], "O93": [5.22, 4.37, 6.32], "O94": [7.29, 8.69, 4.86], "O95": [10.28, 9.82, 2.03], "O96": [6.2, 8.87, 10.42], "O97": [3.42, 2.43, 4.03], "O98": [10.58, 6.01, 3.82], "O99": [10.81, 5.98, 10.52], "O100": [10.35, 9.77, 9.21], "O101": [9.87, 10.46, 6.92], "O102": [5.71, 1.64, 5.25], "O103": [7.9, 3.68, 4.92], "O104": [0.57, 7.92, 8.5], "Zr105": [5.87, 4.78, 1.79]}}, "gap_in_hse06_ev": 4.3, "gap_in_r2scan_ev": 3.21, "levels": [{"charges": "0/−1", "above_valence_edge_in_hse06_ev": 1.09, "below_conduction_edge_in_hse06_ev": 3.21, "above_valence_edge_in_r2scan_ev": 0.37, "notes_on_hse06": ["Here the spin changes on the atoms beside the Zr, and hardly on the Zr itself."]}, {"charges": "−1/−2", "above_valence_edge_in_hse06_ev": 3.96, "below_conduction_edge_in_hse06_ev": 0.34, "above_valence_edge_in_r2scan_ev": 3.13, "notes_on_hse06": ["Here a carrier lies mainly on the film's atoms beyond the defect's first neighbours at charge −2, in a trap that the film has anyway or that the defect made."]}], "vertical_levels": [{"from_charge": "0", "to_charge": "−1", "above_valence_edge_in_hse06_ev": 2.86, "below_conduction_edge_in_hse06_ev": 1.44}], "states_in_hse06": [{"charge": "0", "unpaired_electrons": 1, "carriers": "on or beside the defect", "lowest_of_the_charges_tried_at_fermi_levels": "below 1.09 eV", "formation_energy_in_r2scan_ev": 0.43, "bonds_of_the_added_Zr": "O at 2.01, O at 2.03, O at 2.07, O at 2.10, O at 2.20, O at 2.44, O at 2.70 Å", "atoms_with_most_spin": [{"atom": "O56", "spin": 0.94, "from_the_added_atom_angstrom": 2.1, "bonds": "Zr at 2.10, Nb at 2.36 Å"}], "other_minima": [{"uncorrected_energy_over_this_in_hse06_ev": 0.36, "unpaired_electrons": 1}], "unpaired_electrons_tried_in_either_method": [1], "starts": {"HSE06": 3, "r²SCAN": 9}, "largest_force_ev_per_angstrom": 0.018, "relaxed_positions_of_atoms_that_moved_over_0.15_angstrom": {"Nb14": [1.44, 2.29, 4.51], "Nb21": [3.82, 6.78, 0.85], "Nb27": [8.5, 2.45, 3.77], "Nb29": [5.0, 1.92, 3.4], "O37": [6.96, 2.46, 2.73], "O56": [7.96, 4.64, 1.03], "O60": [5.46, 4.19, 3.76], "O65": [7.73, 5.95, 3.42], "O79": [2.13, 6.62, 0.09], "O83": [0.97, 1.14, 3.18], "O97": [3.3, 2.29, 4.0], "O99": [10.94, 6.07, 10.53], "O104": [0.43, 7.88, 8.39], "Zr105": [6.03, 4.55, 1.86]}}, {"charge": "−1", "unpaired_electrons": 0, "lowest_of_the_charges_tried_at_fermi_levels": "above 1.09 eV and below 3.96 eV", "formation_energy_in_r2scan_ev": 0.81, "correction_included_in_hse06_ev": 0.03, "bonds_of_the_added_Zr": "O at 1.93, O at 2.04, O at 2.06, O at 2.06, O at 2.28, O at 2.59 Å", "unpaired_electrons_tried_in_either_method": [0], "starts": {"HSE06": 1, "r²SCAN": 8}, "largest_force_ev_per_angstrom": 0.017, "relaxed_positions_of_atoms_that_moved_over_0.15_angstrom": {"Nb5": [9.28, 5.53, 2.38], "Nb19": [1.31, 5.89, 3.47], "Nb21": [3.72, 6.79, 0.92], "Nb24": [0.79, 5.14, 11.73], "O32": [10.97, 0.88, 7.62], "O51": [9.59, 3.62, 2.81], "O56": [7.93, 4.75, 1.13], "O62": [2.25, 6.59, 4.95], "O65": [7.71, 6.01, 3.4], "O74": [3.15, 3.04, 7.94], "O82": [2.83, 5.73, 2.32], "O104": [0.43, 7.88, 8.4], "Zr105": [6.12, 4.72, 1.81]}}, {"charge": "−2", "unpaired_electrons": 1, "carriers": "some trapped elsewhere in the film", "lowest_of_the_charges_tried_at_fermi_levels": "above 3.96 eV", "formation_energy_in_r2scan_ev": 3.94, "correction_included_in_hse06_ev": 0.08, "bonds_of_the_added_Zr": "O at 1.95, O at 2.06, O at 2.06, O at 2.11, O at 2.23, O at 2.47, O at 2.71 Å", "atoms_with_most_spin": [{"atom": "Nb29", "spin": 0.57, "from_the_added_atom_angstrom": 3.2, "bonds": "O at 1.81, O at 1.96, O at 2.01, O at 2.04, O at 2.09, O at 2.34 Å"}, {"atom": "Nb3", "spin": 0.11, "from_the_added_atom_angstrom": 6.1, "bonds": "O at 1.80, O at 1.83, O at 1.92, O at 2.02, O at 2.08 Å"}, {"atom": "Nb14", "spin": 0.1, "from_the_added_atom_angstrom": 5.7, "bonds": "O at 1.81, O at 1.84, O at 1.84, O at 1.92, O at 2.40 Å"}], "unpaired_electrons_tried_in_either_method": [1], "starts": {"HSE06": 2, "r²SCAN": 9}, "largest_force_ev_per_angstrom": 0.023, "relaxed_positions_of_atoms_that_moved_over_0.15_angstrom": {"Nb5": [9.28, 5.52, 2.42], "Nb19": [1.33, 5.89, 3.48], "Nb21": [3.79, 6.76, 0.95], "Nb24": [0.81, 5.15, 11.73], "O37": [7.06, 2.48, 2.73], "O51": [9.62, 3.64, 2.88], "O56": [7.95, 4.78, 1.14], "O59": [10.81, 3.47, 11.12], "O60": [5.51, 4.18, 3.73], "O62": [2.26, 6.61, 4.96], "O79": [2.13, 6.67, 0.03], "O81": [9.62, 7.01, 1.32], "O82": [2.86, 5.72, 2.33], "O99": [10.95, 6.11, 10.47], "O103": [7.79, 3.63, 5.01], "O104": [0.43, 7.91, 8.38], "Zr105": [6.14, 4.57, 1.81]}}], "notes_on_the_results": {"warnings": ["A later check found that this learned potential's quench tends to leave Nb₂O₅ too open. We haven't tested how that affects the defects."]}}